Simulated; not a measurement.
{"formula": "Ti3AlC2", "space_group": "P6_3/mmc", "property": "the optical frequencies, with the atoms that move in each", "method": {"name": "lattice dynamics at Γ, starting from the crystal as relaxed in r²SCAN", "program": "our DFT code", "run_in": "r²SCAN", "as_run": ["Our DFT code calculated the vibrations at Γ by perturbation theory in r²SCAN, for the relaxed crystal."], "in_general": "The harmonic frequencies at the zone centre of the primitive cell are calculated in the ground state's own method and magnetic order, for a metal or an insulator. They leave out the longitudinal shift, anharmonicity and the rest of the zone, so they can't show that a crystal is stable. Against 15 or more crystals' measurements, r²SCAN's and HSE06's highest frequency was typically 2 or 3% off, more if soft. Our DFT code gives the force constants, or VASP the forces on displaced atoms, from which our own scripts take them. The scripts impose the crystal's symmetry and the acoustic sum rule, and find the modes."}, "notes": ["Our DFT code calculated the vibrations at Γ by perturbation theory in r²SCAN, for the relaxed crystal."], "structure": {"cell": {"a": 3.069, "c": 18.631}, "sites": [["Ti", "2a", 0, 0, 0], ["Ti", "4f", "1/3", "2/3", 0.1271], ["Al", "2b", 0, 0, 0.25], ["C", "4f", "1/3", "2/3", 0.5694]], "relaxed_in": "r²SCAN", "starting_structure": "a calculated one from the Materials Project"}, "values": {"lowest_optical_vibration_at_Γ_in_cm⁻¹": 77, "highest_vibration_at_Γ_without_the_longitudinal_shift_in_cm⁻¹": 673}, "notes_on_the_results": {"notes": ["Optical vibrations at Γ in cm⁻¹, each with the element that has the largest share of its kinetic energy: 77 (×2, 86% Ti), 118 (87% Ti), 128 (×2, 63% Al), 170 (×2, 84% Al), 185 (×2, 92% Ti), 202 (50% Ti), 203 (×2, 57% Ti), 276 (93% Ti), 280 (×2, 100% Ti), 281 (×2, 98% Ti), 291 (75% Al), 347 (54% Al), 398 (96% Ti), 414 (84% Ti), 547 (82% C), 558 (83% C), 627 (×2, 92% C), 627 (×2, 86% C), 627 (×2, 92% C), 628 (×2, 86% C), 669 (93% C), 673 (93% C).", "Each element's frequency in cm⁻¹, if one of its atoms moved in every primitive cell, all in step, with the other atoms held, as a root mean square over sites and directions: Ti 283, Al 212 and C 590. That leaves out the forces between an atom and its own copies, the nearest 3.1 Å away, so an atom that moved alone could be far faster. The root mean square of all the frequencies at Γ, with the three acoustic ones as zero, is 404 cm⁻¹."]}, "run_times": {"this_calculation": ["Our DFT code, r²SCAN DFPT Γ-point phonons with their ground state (12 atoms, 768 k-points): 4.8 min on 16 vCPUs (AMD EPYC)."]}}